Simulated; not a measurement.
{"formula": "TlCdSbCl6", "space_group": "P312", "property": "spin–orbit splittings at the band edges", "method": {"name": "r²SCAN with spin–orbit coupling", "program": "dft", "known_error": "In our tests on 11 semiconductors with no atom heavier than tellurium, r²SCAN's split-off energies were typically 5% under the measured ones (in Carrier and Wei, arXiv:cond-mat/0403409), while its gaps are usually too narrow, and its spin splittings have had only one test against measurement (Sakano et al., arXiv:1205.3005)."}, "notes": ["The bands, and so the gap, were made self-consistent with spin–orbit coupling, with no atom moved.", "Coordinates of k are in the reciprocal axes of the conventional cell.", "The remaining notes are on the crystal's structure and ground state.", "Without spin–orbit coupling, the gap in r²SCAN+rVV10 of a halide of Tl or Pb is typically about 10% too narrow.", "With spin–orbit coupling a gap in r²SCAN+rVV10 is usually too narrow, so it needn't be nearer the real one than the gap without."], "structure": {"cell": {"a": 6.873, "c": 6.702}, "sites": [["Tl", "1a", 0, 0, 0], ["Cd", "1d", "1/3", "2/3", 0.5], ["Sb", "1f", "2/3", "1/3", 0.5], ["Cl", "6l", 0.0036, 0.3754, 0.2723]], "relaxed_in": "r²SCAN+rVV10", "starting_structure": "a calculated one from the Alexandria database"}, "values": {"r²SCAN_gap_without_the_coupling_eV": 3.27, "r²SCAN_gap_with_the_coupling_eV": 3.02, "valence_top_at": "Γ", "conduction_bottom_at": "near k = (0.67, −0.33, 0.12)", "valence_spin_splitting_meV": 0, "valence_spin_splitting_coefficient_α_eV_Å": 0.06, "conduction_spin_splitting_meV": 260}, "ground_state": {"method": "r²SCAN+rVV10", "program": "dft", "energy_above_hull_meV_per_atom": 56, "magnetic_order": "none"}, "notes_on_the_results": {"notes": ["Without the coupling, neither edge is a threefold level that lies clear of the other bands, so no split-off energy is given.", "Spins at the valence edge: the band's two branches lie within 1 meV of each other. Near Γ they part by 2αk, with a linear coefficient α of 0.06 eV Å along [0 0 1] and under 0.05 across it. The spins point towards the point or away from it, in a radial pattern, one way where k lies along [0 0 1] and the other way where it lies across that. Their component along any one axis makes up at most 61% of their squared length, with each direction of k weighted by its splitting squared. Rashba's pattern makes up 0% of the spins' squared length, with the same weights.", "Spins at the conduction edge: the next level's spin isn't opposed to the edge's. The edge and the nearest level with an opposed spin lie 262 meV apart, with their spins along [0 0 1]. The edge is a valley away from the k-points at which time reversal makes them meet, so it has no linear coefficient. Of such points the band comes nearest to the edge at A, 47 meV higher, near which its branches part by 2αk, with α of 0.48 eV Å along [0 0 1] and 0.32 across it."]}, "run_times": {"this_property": ["r²SCAN single point, 2 runs (9 atoms): 20 s (4×4×4 k-mesh) and 25 s (150 k-points) on 4 vCPUs (Intel Xeon).", "r²SCAN single point with band energies, 2 runs (9 atoms, 4×4×4 k-mesh): 24 s (bands at 21 k-points) and 39 s (bands at 35 k-points) on 4 vCPUs (Intel Xeon).", "r²SCAN+SOC single point with band energies (9 atoms, 4×4×4 k-mesh, with a search for the band edges over many further k-points): 46 s on 16 vCPUs (Intel Xeon).", "Together these used 19 vCPU-minutes."]}}